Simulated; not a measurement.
{"formula": "YAgF4", "space_group": "Cmmm", "property": "orbital make-up of the electronic states", "method": {"name": "r²SCAN, with Löwdin's projections of the states", "program": "our DFT code", "known_error": "In our tests on 61 crystals, our DFT code and VASP agreed within 0.05 eV on a centre and 1 point on a share nine times in ten, but another choice of orbitals often changes a share by 10 to 60% of itself, and typically moves a centre by 0.1 eV, or by 0.3 for an early metal's d and 0.7 for a metal's p."}, "notes": ["Our DFT code projects the states on free atoms' orbitals, made orthogonal by Löwdin's method, and our own script averages over energy, so counts and shares are approximate.", "A shell's centre is the mean energy of the middle 80% of its filled states, over all its element's atoms, and its marks are the means around their 10% and 90% points. Its count includes its share of the bonds, so a formally empty shell has one too.", "What a shell has below the lowest energy that is counted, as in the 2s bands of N, O and F, is left out, so its count can be short.", "Energies are from the valence-band top, and states are counted down to −12 eV. A shell may have gaps between its marks, so its centre is a mean and needn't be a level. Weight in a distant band can pull a mark far out, and the centre too.", "The shares of the highest filled and the lowest empty state are means over any states that are degenerate with them. Those within 0.3 eV can differ, since a flatter band nearby can outweigh that state.", "The d shell of Y is wide enough to take in part of the neighbours' states, so its weight in the filled states can be too high.", "The remaining notes are on the crystal's structure and ground state.", "r²SCAN puts Cu's and Ag's filled d levels too high, so such a compound's gap is typically 1 to 2 eV too narrow, and can close."], "caution": "Some of these results are doubtful; see the notes after them.", "values": {"filled_shells": {"Ag 4d": {"electrons_per_atom": 10.0, "centre_eV": -0.83, "lower_mark_eV": -2.3, "upper_mark_eV": -0.2}, "Y 4d": {"electrons_per_atom": 0.9, "centre_eV": -5.04, "lower_mark_eV": -5.7, "upper_mark_eV": -3.5}, "F 2p": {"electrons_per_atom": 5.6, "centre_eV": -4.37, "lower_mark_eV": -5.4, "upper_mark_eV": -3.4}}, "shares_within_0.3_eV_of_the_valence_band_top_percent": {"Ag 4d": 82, "F 2p": 16, "Y 4d": 1, "the rest": 1}, "shares_within_0.3_eV_of_the_conduction_band_bottom_percent": {"F 2p": 4, "Y 4d": 1, "the rest": 94}, "shares_of_the_highest_filled_state_percent": {"Ag 4d": 79, "F 2p": 20}, "shares_of_the_lowest_empty_state_percent": {"F 2p": 3, "Y 4d": 1, "the rest": 96}}, "structure": {"cell": {"a": 7.475, "b": 7.699, "c": 3.585}, "sites": [["Ag", "2a", 0, 0, 0], ["Y", "2c", 0.5, 0, 0.5], ["F", "4h", 0.2151, 0, 0.5], ["F", "4i", 0, 0.329, 0]], "relaxed_in": "r²SCAN", "starting_structure": "a calculated one from the Alexandria database"}, "ground_state": {"method": "r²SCAN", "program": "our DFT code", "energy_above_hull_meV_per_atom": 161, "magnetic_order": "none"}, "notes_on_the_results": {"notes": ["The rest of the states lies in shells that aren't named, such as most elements' outer s, or in no orbital, as between the atoms. At the conduction-band bottom it is so large that the named shells are a poor description. Most metals' empty p shells aren't projected on, so their neighbours' counts and shares take in part of that weight.", "The remaining notes are on the crystal's structure and ground state.", "The crystal lies 161 meV per atom above another structure of this formula, one built by analogy with a form of KGdF₄, in space group Pnma."]}, "run_times": {"this_property": ["Our DFT code, r²SCAN single point with density of states (6 atoms, 175 k-points, 1,936-point k-mesh for the density of states): 9 s on 16 vCPUs (Intel Xeon)."]}}